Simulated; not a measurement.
{"formula": "Li2Te", "space_group": "Fm-3m", "property": "effective masses", "method": {"name": "r²SCAN without spin–orbit coupling or phonons, as the bare bands' conductivity masses, averaged over each edge's carriers at 300 K", "program": "The DFT code and BoltzTraP2 26.3.1", "known_error": "In our tests against HSE06 with spin–orbit coupling, r²SCAN's mean masses were 8% off for the electrons of 12 semiconductors and 13% off for the holes of nine, which were mostly too light."}, "notes": ["The distance to the next band is the least at one k-point, among the states within 0.1 eV of the edge.", "Spin–orbit coupling on its heavy atoms can change the masses markedly.", "Spin–orbit coupling splits a degenerate valence top, and in our tests on nine cubic crystals made the holes' density-of-states mass 1.8 times lighter.", "The remaining notes are on the crystal's structure and ground state.", "The gap in r²SCAN is typically 20 to 30% too narrow, by our tests.", "With spin–orbit coupling a gap in r²SCAN is usually too narrow, so it needn't be nearer the real one than the gap without."], "caution": "The crystal's structure or ground state is in some doubt; see the notes after the results.", "structure": {"cell": {"a": 6.512}, "sites": [["Li", "8c", 0.25, 0.25, 0.25], ["Te", "4a", 0, 0, 0]], "relaxed_in": "r²SCAN", "starting_structure": "a measured one from the Crystallography Open Database"}, "values": {"electron_mass_mₑ": 0.36, "electron_density_of_states_mass_mₑ": 0.77, "effective_density_of_conduction_states_at_300_K_per_cm3": 1.7e+19, "conduction_bottom_at": "X", "distance_to_the_next_conduction_band_eV": 2.04, "hole_mass_mₑ": 0.79, "hole_density_of_states_mass_mₑ": 2.6, "effective_density_of_valence_states_at_300_K_per_cm3": 1e+20, "valence_top_at": "Γ", "distance_to_the_next_valence_band_eV": 0.0}, "ground_state": {"method": "r²SCAN", "program": "dft", "energy_above_hull_meV_per_atom": 0, "magnetic_order": "none"}, "notes_on_the_results": {"notes": ["Three bands meet at the valence top.", "The remaining notes are on the crystal's structure and ground state.", "Learned potentials relaxed some other structures of this formula and put them higher, and DFT didn't calculate them, so one may still be lower."]}, "run_times": {"this_property": ["r²SCAN single point with band energies, 6 runs (3 atoms, 5×5×5 k-mesh): from 2 s (bands at 35 k-points) to 6 s (bands at 181 k-points) on 4 vCPUs (AMD EPYC), summing to 22 s.", "BoltzTraP2, band interpolation and Boltzmann transport (3 atoms, 4 bands, 501 irreducible k-points): 27 s on 4 vCPUs (Intel Xeon).", "Together these used 3.3 vCPU-minutes."]}}